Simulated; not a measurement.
{"formula": "Cs3Sn2Br5Cl2", "space_group": "I4/mmm", "property": "Bader charges", "method": {"name": "r²SCAN+rVV10, with Bader's analysis of the density", "program": "our DFT code", "known_error": "In our tests on over 100 crystals, our DFT code's and VASP's mean charges of an element differed by 0.01 e in the median, and by about 0.3 e at most, in perchlorates, where our DFT code's match a calculation with all the electrons."}, "notes": ["A Bader charge is not an oxidation state: in a salt it's usually smaller, and in an alloy it also counts how the atoms share the space.", "Our own script averages the atoms' charges, and gives any maximum of the density on a bond between two like atoms of a non-metal or metalloid to those atoms.", "The values leave out spin–orbit coupling.", "The remaining notes are on the crystal's structure and ground state.", "With spin–orbit coupling a gap in r²SCAN+rVV10 is usually too narrow, so it needn't be nearer the real one than the gap without."], "caution": "The crystal's structure or ground state is in some doubt; see the notes after the results.", "values": {"mean_charges_e": {"Cs": 0.88, "Sn": 1.2, "Br": -0.7, "Cl": -0.78}, "mean_basin_volumes_Å3": {"Cs": 41.9, "Sn": 21.6, "Br": 40.2, "Cl": 40.4}}, "structure": {"cell": {"a": 5.774, "c": 28.54}, "sites": [["Cs", "2a", 0, 0, 0], ["Cs", "4e", 0, 0, 0.1827], ["Sn", "4e", 0, 0, 0.3962], ["Br", "2b", 0, 0, 0.5], ["Br", "8g", 0, 0.5, 0.0994], ["Cl", "4e", 0, 0, 0.3008]], "relaxed_in": "r²SCAN+rVV10", "starting_structure": "a calculated one from the Alexandria database"}, "ground_state": {"method": "r²SCAN+rVV10", "program": "our DFT code", "energy_above_hull_meV_per_atom": 28, "magnetic_order": "none"}, "notes_on_the_results": {"notes": ["The basins leave out 5% of the cell, where the density is under 0.001 electrons per bohr³.", "The remaining notes are on the crystal's structure and ground state.", "At its size, the gap in r²SCAN+rVV10 is typically 20 to 40% too narrow, by our tests, and can be under half the real one."]}, "run_times": {"this_property": ["Our DFT code, r²SCAN+rVV10 single point with Bader charges (12 atoms, 100 k-points): 28 s on 4 vCPUs (Intel Xeon)."]}}